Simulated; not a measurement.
{"formula": "Pr2Ru2O7", "space_group": "Fd-3m", "property": "pair of antisites", "of": {"defect": "Pr and Ru on each other's sites", "charge": 0}, "method": {"name": "r²SCAN supercell, relaxed in a fixed cell", "program": "our DFT code", "known_error": "It wasn't checked against measurement; in our tests larger cells changed it by up to 0.52 eV, and may change it by more where the two atoms aren't neighbours or leave their sites."}, "notes": ["Two nearby atoms of unlike elements, from among Pr and Ru, were exchanged in an antiferromagnetic supercell of 88 atoms that repeats every 10.4 Å, and all atoms were relaxed in the fixed cell.", "Only the neutral defect was calculated, though in a crystal with a gap a charged one may cost less.", "The remaining notes are on the crystal's structure and ground state.", "Pr is calculated as trivalent, with its 4f electrons held in the core, so their moment and levels are left out. Its PAW file is pslibrary's, regenerated with an added f projector that was set by agreement with VASP.", "Pr's filled 4f level can really lie above the anions' bands, and narrow the gap greatly.", "r²SCAN can choose the wrong magnetic order, or give one to a crystal that really has none."], "caution": "The crystal's structure or ground state is in some doubt; see the notes after the results.", "structure": {"origin_choice": 2, "cell": {"a": 10.439}, "sites": [["Pr", "16c", 0, 0, 0], ["Ru", "16d", 0.5, 0.5, 0.5], ["O", "8a", 0.125, 0.125, 0.125], ["O", "48f", 0.4207, 0.125, 0.125]], "relaxed_in": "r²SCAN", "starting_structure": "a calculated one from the Materials Project"}, "values": {"energy_to_exchange_two_nearby_atoms_eV": 2.76}, "ground_state": {"method": "r²SCAN", "program": "our DFT code", "energy_above_hull_meV_per_atom": 12, "magnetic_order_without_4f_moments": "antiferromagnetic", "kind_of_order_is_decided_in_this_method": false}, "notes_on_the_results": {"notes": ["The cheapest pair is Pr–Ru (3.69 Å), whose exchange takes 2.76 eV.", "The mean distance to the atoms that were nearest to each site goes from 2.26 to 1.93 Å with Ru on Pr's site (2 O) and from 2.02 to 2.34 Å with Pr on Ru's site (6 O, which end at 2.25 to 2.43 Å). The distances that shorten by 0.4 Å or more, to under 3.6 Å, are 1 O–Ru from 2.57 to 1.92 Å, 2 O–Ru from 2.56 to 2.06 Å, 1 Ru–Ru from 3.69 to 3.11 Å, 2 O–Pr from 3.90 to 3.40 Å, 1 O–Pr from 3.90 to 3.47 Å, 1 O–Ru from 4.22 to 3.51 Å and 3 more, which may include new bonds. One Ru atom moves by 0.7 Å.", "The exchanged atoms' moments: Ru +1.0 μB, against +1.2 on its own site. Each is counted in a sphere whose size follows the atom's shortest bond, so part of a change can come from that. The crystal's gap in r²SCAN is 0.13 eV, and the swap leaves 1.0 electrons in it, about 0.0 eV above the valence band.", "One Pr lies 6.4 Å away, about as far as the supercell reaches, yet its bond to one O, which is 5.8 Å from the defect, goes from 2.57 to 2.68 Å. So the distortion may be that of the defect and its copies together, and a lone one's may differ. A learned potential (PET-OMat) gave DFT its first guesses. It also pushed the atoms around this pair to look for other minima, and the lowest that it reached in that way led DFT to the form that counts. Also relaxed: another Pr–Ru (3.69 Å), 0.17 eV higher; a third Pr–Ru (3.69 Å), 0.18 eV higher; a fourth Pr–Ru (3.69 Å), 0.29 eV higher; Pr–Ru (3.69 Å) from its first guess, 0.30 eV higher.", "The remaining notes are on the crystal's structure and ground state.", "The magnetic order is undecided, since the states that were compared may fill their orbitals differently.", "In its magnetic order, a distortion shifts atoms by up to 0.02 Å, which is averaged out in the structure that is given.", "Without a U, the gap in r²SCAN of a compound with moments on an open d shell can be several times too narrow.", "The ground state leaves out spin–orbit coupling, which is strong on Ru, and can change or remove the moments, and with them the order and any gap."]}, "run_times": {"this_property": ["The learned potential PET-OMat, relaxations of a supercell with an antisite pair, 2 runs (88 atoms): 52 s (1 defect position) and 81 s (3 defect positions) on 16 vCPUs (AMD EPYC).", "Our DFT code, r²SCAN relaxation in a fixed cell, 2 runs (88 atoms, 3×3×3 k-mesh, spin-polarised, 6 steps): 4.5 to 5.8 min each on 16 vCPUs (AMD EPYC).", "Our DFT code, r²SCAN single point, 4 runs (spin-polarised): from 29 s (44 atoms, 54 k-points) to 3.5 min (88 atoms, 36 k-points) on 16 vCPUs (AMD EPYC), summing to 7.4 min.", "Our DFT code, r²SCAN relaxation in a fixed cell, 6 runs (88 atoms, 3×3×3 k-mesh, spin-polarised): from 5.8 min (7 steps) to 27 min (19 steps) on 16 vCPUs (Intel Xeon), summing to 86 min.", "Our DFT code, r²SCAN single point, 8 runs (88 atoms, spin-polarised): from 3.4 min to 16 min (both of those: 3×3×3 k-mesh) on 16 vCPUs (Intel Xeon), summing to 77 min.", "Together these used 49 vCPU-hours.", "Its runs, timed or not, include those on the perfect crystal."]}}